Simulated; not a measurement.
{"formula": "La2Ni2In", "space_group": "P4/mbm", "property": "relaxed structure and formation energy", "method": {"name": "r²SCAN", "program": "dft", "known_error": "On alloys and other crystals with few anions or none in our tests, it missed measured formation enthalpies by 0.05 eV per atom and volumes by 1.5% on average. Its competing phases and elements may have used one too. Put on one zero, their energies agreed within 0.13 meV per atom in nine of ten, but about one magnetic run in fifty ended in another state."}, "notes": ["The hull is built from a list of measured and predicted phases of these elements, in the same method. Most of those were relaxed by a learned potential and then loosely by DFT, which in a few left the potential's cell as it was.", "In our tests the cohesive energies of 22 transition metals missed by 0.4 eV per atom on average, and a compound carries its elements' errors in proportion.", "The states at the Fermi level are averaged over about 0.1 eV.", "The formation energy is relative to double hcp La, ferromagnetic fcc Ni and tetragonal In.", "A real form can lie above another if it is made at high pressure or temperature. DFT can also misrank two forms, as r²SCAN puts rutile above anatase, and hcp Co above bcc."], "values": {"formation_energy_eV_per_atom": -0.436, "energy_above_hull_meV_per_atom": 16, "cohesive_energy_eV_per_atom": 4.35, "band_gap_eV": 0.0, "states_at_fermi_level_per_eV_per_atom": 0.69, "unenhanced_sommerfeld_coefficient_mJ_per_K2_per_mol_of_atoms": 1.63, "density_g_per_cm3": 7.51, "volume_Å3_per_atom": 22.55, "magnetic_order": "none", "dimensions_of_bonding": 3, "is_polar": false, "nearest_neighbours_Å": {"Ni–Ni": 2.51, "La–Ni": 2.95, "Ni–In": 3.05}, "neighbours": {"La": "6 Ni (2 at 2.95 and 4 at 3.00 Å), 4 In at 3.41 Å and 7 La (1 at 3.83, 2 at 3.89 and 4 at 3.96 Å)", "Ni": "1 Ni at 2.51 Å, 6 La (2 at 2.95 and 4 at 3.00 Å) and 2 In at 3.05 Å", "In": "4 Ni at 3.05 Å and 8 La at 3.41 Å"}, "shortest_distances_of_other_pairs_Å": {"In–In": 3.89}, "lowest_mixture_of_other_formulas": [{"formula": "La11Ni4In9", "space_group": "Cmmm", "share_of_atoms": 0.533, "formation_energy_eV_per_atom": -0.584, "structure_is_from": "the Materials Project"}, {"formula": "La7Ni16", "space_group": "I-42m", "share_of_atoms": 0.398, "formation_energy_eV_per_atom": -0.278, "structure_is_from": "the Materials Project"}, {"formula": "LaNi", "space_group": "Cmcm", "share_of_atoms": 0.069, "formation_energy_eV_per_atom": -0.264, "structure_is_from": "the Materials Project"}], "energy_above_that_mixture_meV_per_atom": 4}, "measured": ["Measurements find no magnetic order, down to 1.8 K, by magnetic susceptibility, on single crystals (Maiwald et al., arXiv:2008.06104, 2020).", "The measured Debye temperature is 226 K, from the low-temperature heat capacity, on single crystals (Maiwald et al., arXiv:2008.06104, 2020).", "The measured resistivity is 63 μΩ cm, along c, including a residual resistivity of about 16 μΩ cm, at 300 K, by passing current along c, on a single crystal (Maiwald et al., arXiv:2008.06104, 2020).", "The measured electron–phonon coupling is 0.46, by McMillan's formula, from the critical and Debye temperatures, on single crystals (Maiwald et al., arXiv:2008.06104, 2020).", "The measured superconducting critical temperature is 0.89 K, on a single crystal (Maiwald et al., arXiv:2008.06104, 2020).", "The measured Sommerfeld coefficient is 13.01 mJ/K² per mole of formula units, from 1 to 4 K, from the heat capacity, on single crystals (Maiwald et al., arXiv:2008.06104, 2020).", "Measured: Sommerfeld coefficient 2.6 mJ/(K² mol of atoms) (from 1 to 4 K, from the heat capacity, on single crystals).", "Measured: band gap 0 eV (tetragonal Mo2FeB2 type, metallic, no gap)."], "structure": {"cell": {"a": 7.615, "c": 3.889}, "sites": [["La", "4g", 0.1779, 0.6779, 0], ["Ni", "4h", 0.3834, 0.8834, 0.5], ["In", "2b", 0, 0, 0.5]], "relaxed_in": "r²SCAN", "before_relaxation": {"source": "a calculated one from the Materials Project", "space_group": "Pbam", "cell": {"a": 7.59, "b": 7.824, "c": 3.819}, "sites": [["La", "4g", 0.1686, 0.32, 0], ["Ni", "4h", 0.1377, 0.6037, 0.5], ["In", "2b", 0, 0, 0.5]]}}, "notes_on_the_results": {"notes": ["DFT reaches this structure both by itself and after a learned potential has taken the relaxation's first steps. No distortion of lower symmetry was looked for, except any that an order of spins or orbitals brings, so the crystal may be unstable against one.", "The crystal's relaxation began in space group Pbam with 10 atoms in the primitive cell, and ended within 0.03 Å of the higher symmetry of space group P4/mbm.", "The crystal lies 16 meV per atom above another structure of this formula, one built by analogy with a form of Sm₂Ni₂In, in space group Cmmm. That structure has a formation energy of −0.452 eV per atom and 23.1 Å³ per atom, and is listed with 5 atoms in its primitive cell. On its own mesh of k-points, that structure's gap is zero in r²SCAN.", "The relaxed crystal is itself among the listed phases, one from the Materials Project, and the Materials Project or the COD lists a sample in that entry's space group, which needn't be the relaxed crystal's.", "No lower state came from starting with parallel or opposed spins."]}, "run_times": {"relaxation_and_ground_state": ["The learned potential PET-OMat, first guess at the structure, which DFT may not use (10 atoms): 7 s on 4 vCPUs (AMD EPYC).", "r²SCAN single point, 8 runs (10 atoms): from 10 s (160 k-points, light settings) to 29 s (160 k-points, spin-polarised, light settings) on 4 vCPUs (AMD EPYC), summing to 2.3 min.", "r²SCAN single point, 4 runs (spin-polarised, light settings): from 14 s (20 atoms, 96 k-points) to 23 s (10 atoms, 160 k-points) on 16 vCPUs, summing to 73 s.", "r²SCAN relaxation, 2 runs (10 atoms): 19 s (200 k-points, 7 steps) and 21 s (400 k-points, 4 steps) on 16 vCPUs (AMD EPYC).", "r²SCAN relaxation (10 atoms, 72 k-points, 4 steps): 16 s on 4 vCPUs (AMD EPYC).", "r²SCAN single point with band energies (10 atoms, 192 k-points, bands at 166 k-points): 16 s on 16 vCPUs (AMD EPYC).", "Together these used 45 vCPU-minutes."]}}